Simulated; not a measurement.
{"formula": "CoAs3", "space_group": "Im-3", "property": "Seebeck coefficient against doping and temperature", "of": {"carriers": "holes"}, "method": {"name": "Boltzmann equation at a constant relaxation time, on HSE06's bands with spin–orbit coupling, as our own script fitted them to its levels and r²SCAN's", "program": "The DFT code and BoltzTraP2 26.3.1", "known_error": "In our tests on 16 doped crystals with gaps under 1 eV in r²SCAN, it missed 66 measured coefficients by 20 μV/K in the median, and nine in ten by under 70."}, "notes": ["BoltzTraP2 interpolated the bands from 330 k-points that symmetry leaves distinct, and misses further points near the edges by about 7 meV.", "Each mass is that of one parabolic band with as many holes and the same conductivity or Seebeck coefficient. Those are of the holes alone, and count the undoped crystal's own among them.", "While one sign of carrier conducts, the coefficient depends on how the relaxation time changes with energy, and not on its length. The second set of values has scattering in proportion to the density of states, which in doped crystals missed measurements by more, nearly always falling short, and sometimes had the wrong sign.", "The highest power factor is sought among the dopings of 10¹⁷ to 10²¹ per cm³ that give the coefficient the carriers' own sign, and leave the Fermi level within 0.5 eV of the gap.", "Doping only moves the Fermi level in the static crystal's bands, which is crude at 10²¹ per cm³. Phonon drag and polarons are left out, and whether the crystal can be so doped or so heated isn't calculated."], "caution": "Some of these results are doubtful; see the notes after them.", "values": {"net_doping_per_cm3": [1e+18, 1e+19, 1e+20, 1e+21], "seebeck_coefficient_microvolt_per_K": {"300 K": [228, 83, 25, null], "600 K": [314, 150, 50, null], "900 K": [206, 191, 75, null]}, "seebeck_coefficient_with_scattering_by_density_of_states_microvolt_per_K": {"300 K": [171, 43, 6, null], "600 K": [255, 91, 12, null], "900 K": [222, 130, 21, null]}, "conductivity_over_relaxation_time_1e18_per_ohm_m_s": {"300 K": [0.21, 1.8, 12, null], "600 K": [0.19, 1.7, 12, null], "900 K": [0.53, 1.6, 11, null]}, "undoped_seebeck_coefficient_microvolt_per_K": {"600 K": 306, "900 K": 185}, "undoped_seebeck_coefficient_with_scattering_by_density_of_states_microvolt_per_K": {"600 K": 391, "900 K": 237}, "undoped_conductivity_over_relaxation_time_1e18_per_ohm_m_s": {"600 K": 0.042, "900 K": 0.46}, "undoped_carriers_of_each_sign_per_cm3": {"600 K": 2e+17, "900 K": 2.5e+18}, "fermi_level_below_the_valence_band_top_eV": {"300 K": [0.01, 0.12, 0.44, null], "600 K": [-0.06, 0.1, 0.43, null], "900 K": [-0.06, 0.06, 0.41, null]}, "conductivity_mass_in_electron_masses": {"300 K": [0.13, 0.16, 0.24, null], "600 K": [0.15, 0.17, 0.24, null], "900 K": [0.17, 0.18, 0.25, null]}, "seebeck_mass_in_electron_masses": {"300 K": [0.12, 0.13, 0.18, null], "600 K": [0.13, 0.14, 0.18, null], "900 K": [0.14, 0.15, 0.19, null]}, "highest_power_factor_over_relaxation_time_1e10_W_per_m_K2_s": {"300 K": 1.3, "600 K": 3.8, "900 K": 7.0}, "doping_at_that_power_factor_per_cm3": {"300 K": 4e+18, "600 K": 1e+19, "900 K": 3e+19}, "seebeck_coefficient_at_that_power_factor_microvolt_per_K": {"300 K": 128, "600 K": 127, "900 K": 124}, "gap_of_these_bands_eV": 0.58}, "structure": {"cell": {"a": 8.2}, "sites": [["Co", "8c", 0.25, 0.25, 0.25], ["As", "24g", 0, 0.1507, 0.3417]], "relaxed_in": "r²SCAN", "starting_structure": "a measured one from the Crystallography Open Database"}, "ground_state": {"method": "r²SCAN", "program": "dft", "energy_above_hull_meV_per_atom": 0, "magnetic_order": "none"}, "notes_on_the_results": {"notes": ["The bands are r²SCAN's, corrected by a fit to HSE06's own levels at 46 k-points. Near the edges the fit misses a point that is left out of it by about 18 meV, on average.", "The bands have a gap of 0.58 eV, against a gap of 0.17 eV in r²SCAN with spin–orbit coupling.", "Within 0.3 eV of their top, the valence bands have maxima at Γ (one valley). Near the conduction band's bottom the fit misses one of HSE06's own levels by 47 meV.", "The undoped crystal's own electrons and holes change the coefficient by 10 μV/K or more up to 10¹⁸ per cm³ at 900 K, and the second set's often at heavier doping and lower temperature too. Those values hang on the gap, and on giving electrons and holes the same relaxation time.", "The undoped values hang on the gap, and the coefficient above all on the assumption that electrons and holes have the same relaxation time. At 300 K the gap is too wide for the sums to give them.", "A null Seebeck coefficient at one doping is where the Fermi level would lie over 0.5 eV beyond the gap, which wasn't calculated.", "The remaining notes are on the crystal's structure and ground state.", "In r²SCAN, a gap as narrow as this crystal's is often half the real one, or less."]}, "run_times": {"this_property": ["r²SCAN+SOC single point with band energies, 11 runs (16 atoms, 4×4×4 k-mesh): from 12 s (bands at 4 k-points) to 44 s (bands at 56 k-points) on 16 vCPUs (AMD EPYC), summing to 5.5 min.", "Gaussian-process model of a hybrid's correction to the bands, 4 runs: 1 to 2 s each on 4 vCPUs (AMD EPYC), summing to 6 s.", "HSE06+SOC single point with band energies, 7 runs (16 atoms, 3×3×3 k-mesh, bands at 6 k-points, light settings): 94 s to 2.0 min each on 32 vCPUs (AMD EPYC), summing to 12 min.", "BoltzTraP2, band interpolation and Boltzmann transport (16 atoms, 7 bands, 330 irreducible k-points): 7 s on 4 vCPUs (AMD EPYC).", "BoltzTraP2, band interpolation and search for valleys (16 atoms, 7 bands, 330 irreducible k-points): 7 s on 4 vCPUs (AMD EPYC).", "Together these used 7.9 vCPU-hours."]}}